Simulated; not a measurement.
{"formula": "Li2IrO3", "space_group": "C2/m", "property": "the optical frequencies, with the atoms that move in each", "method": {"name": "lattice dynamics at Γ, starting from the crystal as relaxed in LAK", "program": "VASP 6.6.1", "run_in": "LAK", "as_run": ["VASP calculated the vibrations at Γ from displacements in LAK, for the relaxed crystal, in its magnetic order and averaged over that order's domains."], "in_general": "The harmonic frequencies at the zone centre of the primitive cell are calculated in the ground state's own method and magnetic order, for a metal or an insulator. They leave out the longitudinal shift, anharmonicity and the rest of the zone, so they can't show that a crystal is stable. Against 15 or more crystals' measurements, r²SCAN's and HSE06's highest frequency was typically 2 or 3% off, more if soft. Our DFT code gives the force constants, or VASP the forces on displaced atoms, from which our own scripts take them. The scripts impose the crystal's symmetry and the acoustic sum rule, and find the modes."}, "notes": ["VASP calculated the vibrations at Γ from displacements in LAK, for the relaxed crystal, in its magnetic order and averaged over that order's domains."], "structure": {"cell": {"a": 5.101, "b": 8.991, "c": 5.13, "beta": 108.8}, "sites": [["Li", "2a", 0, 0, 0], ["Li", "2d", 0, 0.5, 0.5], ["Li", "4g", 0, 0.3442, 0], ["Ir", "4h", 0, 0.1698, 0.5], ["O", "4i", 0.232, 0, 0.7317], ["O", "8j", 0.2516, 0.1704, 0.2627]], "relaxed_in": "LAK", "starting_structure": "a calculated one from the Open Quantum Materials Database"}, "values": {"lowest_optical_vibration_at_Γ_in_cm⁻¹": 112, "highest_vibration_at_Γ_without_the_longitudinal_shift_in_cm⁻¹": 607}, "notes_on_the_results": {"notes": ["Optical vibrations at Γ in cm⁻¹, each with the element that has the largest share of its kinetic energy: 112 (89% Li), 156 (85% Ir), 162 (94% Li), 195 (89% Ir), 195 (87% Ir), 226 (69% Li), 227 (94% Li), 249 (60% O), 252 (52% Li), 263 (76% O), 271 (72% Li), 301 (78% Li), 311 (60% O), 313 (50% Li), 313 (71% Li), 316 (76% Li), 338 (78% O), 341 (93% O), 371 (77% Li), 382 (53% Li), 384 (99% O), 400 (97% Li), 426 (94% O), 469 (79% O), 477 (80% O), 484 (89% O), 489 (85% O), 498 (80% O), 507 (92% O), 508 (98% O), 527 (97% O), 535 (58% O), 607 (100% O). In a polar crystal these are the transverse frequencies.", "Each element's frequency in cm⁻¹, if one of its atoms moved in every primitive cell, all in step, with the other atoms held, as a root mean square over sites and directions: Li 306, Ir 215 and O 422. The root mean square of all the frequencies at Γ, with the three acoustic ones as zero, is 358 cm⁻¹."]}, "run_times": {"this_calculation": ["VASP, LAK forces in one displaced cell for Γ phonons, 42 runs (24 atoms, 192 k-points, spin-polarised): 21 to 65 min each on 16 vCPUs, summing to 27 h."]}}